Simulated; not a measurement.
{"formula": "MoBr3Cl", "space_group": "C2/m", "property": "magnetic ordering temperature, exchange couplings and magnons", "method": {"name": "r²SCAN linear response, with a classical Monte Carlo", "program": "The DFT code and UppASD 6.0.2"}, "notes": ["These values belong to the calculated collinear order, which may well not be the real one, and another order would have others.", "The spins are turned slightly, with all the electrons free to relax, and the energy is mapped on E = −Σ J e·e over pairs of unit vectors, so a positive J favours parallel spins.", "The response leaves out the U with which the crystal was relaxed.", "The model leaves out anisotropy, which can hold a collinear order against a small gain.", "The Curie–Weiss temperature is much rougher than an ordering temperature, and can have the wrong sign where couplings compete.", "A coupling's neighbours are the number of such pairs that an atom of its first site has, on average.", "The remaining notes are on the crystal's structure and ground state.", "r²SCAN+U+rVV10 can choose the wrong magnetic order, or give one to a crystal that really has none."], "caution": "Some of these results are doubtful; see the notes after them.", "values": {"curie_temperature_K": null, "mean_field_temperature_K": null, "curie_weiss_temperature_K": 147, "model_keeps_the_order": false, "magnon_bandwidth_meV": null, "mean_spins_with_what_they_induce_μB": {"Mo": 2.0}, "chief_couplings": [{"pair": "Mo–Mo", "distance_Å": 3.62, "neighbours": 1, "J_meV": -2.5}, {"pair": "Mo–Mo", "distance_Å": 3.75, "neighbours": 1, "J_meV": -3.5}, {"pair": "Mo–Mo", "distance_Å": 5.94, "neighbours": 2, "J_meV": 1.9}, {"pair": "Mo–Mo", "distance_Å": 6.39, "neighbours": 2, "J_meV": 16.8}, {"pair": "Mo–Mo", "distance_Å": 6.99, "neighbours": 4, "J_meV": 0.5}, {"pair": "Mo–Mo", "distance_Å": 7.37, "neighbours": 4, "J_meV": 1.0}, {"pair": "Mo–Mo", "distance_Å": 7.37, "neighbours": 2, "J_meV": -0.6}]}, "structure": {"cell": {"a": 11.885, "b": 7.369, "c": 8.99, "beta": 134.79}, "sites": [["Mo", "4g", 0, 0.2456, 0], ["Br", "4i", 0.2868, 0, 0.8352], ["Br", "8j", 0.0518, 0.2491, 0.3224], ["Cl", "4i", 0.1984, 0, 0.1543]], "relaxed_in": "r²SCAN+U+rVV10 (U = 2.7 eV on Mo)", "starting_structure": "a calculated one from the Open Quantum Materials Database"}, "ground_state": {"method": "r²SCAN+U+rVV10", "program": "dft", "energy_above_hull_meV_per_atom": 103, "magnetic_order": "ferromagnetic"}, "notes_on_the_results": {"notes": ["An oxide or a halide without a gap is often a false metal, whose couplings can be far from the real crystal's.", "In this calculation it is a metal. The moment on Cl (0.11 μB) counts as induced, and not as a spin. Induced moments are by Hirshfeld's partitioning.", "All of one atom's couplings add up to: Mo +38.1 meV. The model fades them out between 12 and 24 Å, and each sum is of the faded ones, though the chief couplings are given whole.", "Cooled in UppASD, the model ends in a spiral with a period of about 12 Å, 0.70 meV per spin below this order. That gain is 3.6% of the cooled state's energy. In that state the Mo–Mo pairs at 3.75 Å that are parallel in this order have a mean cosine of −0.41, and the Mo–Mo pairs at 7.37 Å that are parallel in this order have a mean cosine of −0.49.", "In a classical Monte Carlo (UppASD) the cooled state orders at 66 K, against 153 K in mean field. Since that state isn't the collinear order that was calculated, neither of its temperatures is given as a value. Couplings from small turns may not hold so far from the calculated order, so they suggest only that turning some spins would lower it.", "The response is on a k-mesh of 343 points, with a smearing of 0.1 eV.", "A metal's distant couplings converge slowly. In our test on 142 metals of up to 16 atoms, by the force theorem, a k-mesh 1.5 times as fine, with the couplings faded out by 36 Å, changed the mean-field temperature by a median 1%. It changed those stiffnesses and magnon speeds that we would give as values by a median 3%, and one in ten by over 14%, and it reversed the order's stability against small turns in 9 of the metals.", "The remaining notes are on the crystal's structure and ground state.", "A U works against bonds between atoms of Mo or W, and favours moments in their place. In this crystal, atoms of Mo or W have moments, and their polyhedra share edges or faces. Not all such neighbours really bond. But if these do, their moments, their couplings and the gap may be false, and a form with shorter bonds may be more stable.", "The crystal comes out as a metal with its U, which suits insulators: a U favours moments, and an order of charges or orbitals that would open a gap can be missed."]}, "run_times": {"this_property": ["r²SCAN single point (10 atoms, 60 k-points, spin-polarised, light settings): 19 s on 4 vCPUs (Intel Xeon).", "r²SCAN single point with exchange couplings (10 atoms, 7×7×7 k-mesh, spin-polarised): 5.4 min on 8 vCPUs (Intel Xeon).", "UppASD, classical Heisenberg Monte Carlo temperature scan with the model's ground state (2 spins and 418 couplings per cell, supercells of some thousands of spins): 5.3 min on 2 vCPUs (AMD EPYC).", "Together these used 55 vCPU-minutes."]}}